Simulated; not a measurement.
{"formula": "VRh2Al3", "space_group": "P4/mmm", "property": "Bader charges", "method": {"name": "r²SCAN, with Bader's analysis of the density", "program": "our DFT code", "known_error": "In our tests on over 100 crystals, our DFT code's and VASP's mean charges of an element differed by 0.01 e in the median, and by about 0.3 e at most, in perchlorates, where our DFT code's match a calculation with all the electrons."}, "notes": ["Sites are numbered by element in the order of the structure's list, and are given only where an element's atoms differ by 0.05 e or more.", "A Bader charge is not an oxidation state: in a salt it's usually smaller, and in an alloy it also counts how the atoms share the space.", "Our own script averages the atoms' charges, and gives any maximum of the density on a bond between two like atoms of a non-metal or metalloid to those atoms.", "Electrons between the atoms, as in an electride, count as an atom's unless the density has a maximum there."], "caution": "The crystal's structure or ground state is in some doubt; see the notes after the results.", "structure": {"cell": {"a": 2.977, "c": 9.275}, "sites": [["V", "1a", 0, 0, 0], ["Rh", "2g", 0, 0, 0.3385], ["Al", "1d", 0.5, 0.5, 0.5], ["Al", "2h", 0.5, 0.5, 0.1792]], "relaxed_in": "r²SCAN", "starting_structure": "a calculated one from the Alexandria database"}, "values": {"mean_charges_e": {"V": 0.07, "Rh": -2.26, "Al": 1.48}, "charges_of_unlike_sites_e": {"Al1": 2.08, "Al2": 1.18}, "mean_basin_volumes_Å3": {"V": 14.5, "Rh": 22.3, "Al": 7.7}}, "ground_state": {"method": "r²SCAN", "program": "our DFT code", "energy_above_hull_meV_per_atom": 53, "magnetic_order": "antiferromagnetic"}, "notes_on_the_results": {"notes": ["The remaining notes are on the crystal's structure and ground state.", "Only some starts reach its moments, and DFT often gives such a metal moments that the real one lacks, so this one's may not be real."]}, "run_times": {"this_property": ["Our DFT code, r²SCAN single point with Bader charges (12 atoms, 576 k-points, spin-polarised): 17 s on 16 vCPUs (AMD EPYC)."]}}